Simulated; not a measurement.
{"formula": "Ba2CaCuGa2F14", "space_group": "C2/c", "property": "refractive index and optical absorption", "method": {"name": "r²SCAN by independent particles, moved to HSE06's gap, without excitons, local fields, phonons or spin–orbit coupling", "program": "dft", "known_error": "We have no test on magnets, and in our tests on 54 other crystals with direct gaps over 1.2 eV, it missed the refractive index measured below the gap by 3% on average."}, "notes": ["The onsets share the error of HSE06's gap. In our tests on 44 magnetic insulators of 3d metals, HSE06 missed the measured gap, mostly an edge of absorption, by 0.7 eV on average, and was usually too wide.", "Coordinates of k are in the reciprocal axes of the conventional cell.", "The remaining notes are on the crystal's structure and ground state.", "r²SCAN can choose the wrong magnetic order, or give one to a crystal that really has none."], "caution": "Some of these results are doubtful; see the notes after them.", "structure": {"cell": {"a": 13.759, "b": 5.327, "c": 14.685, "beta": 91.78}, "sites": [["Ba", "8f", 0.1908, 0.4356, 0.1206], ["Ca", "4e", 0, 0.9189, 0.25], ["Cu", "4a", 0, 0, 0], ["Ga", "8f", 0.1203, 0.4767, 0.3758], ["F", "8f", 0.0073, 0.4335, 0.6548], ["F", "8f", 0.0552, 0.059, 0.1158], ["F", "8f", 0.0846, 0.2933, 0.481], ["F", "8f", 0.1221, 0.2043, 0.2945], ["F", "8f", 0.1336, 0.2338, 0.9529], ["F", "8f", 0.1583, 0.3042, 0.7778], ["F", "8f", 0.2492, 0.0822, 0.5933]], "relaxed_in": "r²SCAN", "starting_structure": "a calculated one from the Materials Project"}, "values": {"refractive_index_at_long_wavelengths": 1.47, "electronic_permittivity": 2.15, "refractive_index_at_589_nm": 1.47, "refractive_index_at_589_nm_by_polarisation": {"at 25° from a": 1.47, "along b": 1.47, "at 27° from c": 1.48}, "birefringence_at_long_wavelengths": 0.011, "birefringence_at_589_nm": 0.012, "abbe_number": 120, "onset_of_direct_absorption_at_1_per_μm_eV": 7.61, "onset_above_band_gap_eV": 2.4, "onset_of_direct_absorption_at_10_per_μm_eV": 8.6, "direct_absorption_at_589_nm_per_μm": 0, "efficiency_of_an_ideal_solar_cell_0.5_μm_thick_by_direct_absorption_percent": 0.0}, "ground_state": {"method": "r²SCAN", "program": "dft", "energy_above_hull_meV_per_atom": 0, "magnetic_order": "ferromagnetic", "kind_of_order_is_decided_in_this_method": false}, "notes_on_the_results": {"notes": ["Every transition is moved up by 3.44 eV, which makes the least direct gap 5.21 eV, as in HSE06. That is also its band gap.", "The transition across r²SCAN's least direct gap, at the zone-boundary point k = (1, 0, 0), is forbidden or nearly so: its Kane energy 2|p|²/m is under 0.01 eV. No transition at that point up to 3.0 eV higher has a mean Kane energy of 1 eV.", "Direct absorption that is under 1 per μm, but can still matter in a thick piece, begins at the least direct gap of 5.21 eV.", "Some polarisation reaches 1 per μm at 5.26 eV, but from 5.29 to 7.59 eV none does, and only at 7.77 eV do they all. The first polarisation lies along b and the last at 39° from c, 90° apart. In between, the strongest absorption falls back to 0.00 per μm, at 5.48 eV.", "Up to 12 eV, the mean ε₂, smoothed by 0.1 eV, has peaks of 0.33 at 8.6 eV and 0.31 at 9.3 eV.", "The shift exceeds the gap that it corrects, so the strength of the absorption near the edge is uncertain. Where that absorption is strong, the index is uncertain too, even at long wavelengths. In a magnet one shift for all transitions is crude, and those within an ion's own shell, which colour many such crystals, are missing.", "A weaker band lies below the main absorption, and the onset at 1 per μm may be either's.", "The remaining notes are on the crystal's structure and ground state.", "The magnetic order is undecided, since the lowest states are too close to rank with confidence.", "Without a U, the gap in r²SCAN of a compound with moments on an open d shell can be several times too narrow."]}, "run_times": {"this_property": ["HSE06 single point with band energies (40 atoms, 15 k-points, bands at 5 k-points, spin-polarised): 56 s on 32 vCPUs (AMD EPYC).", "r²SCAN single point with independent-particle optics (40 atoms, 80 k-points, 40-point k-mesh for the optics, 321 bands, k·p interpolation between the k-points, spin-polarised): 2.2 min on 16 vCPUs (AMD EPYC).", "r²SCAN single point with independent-particle optics (40 atoms, 80 k-points, 1 k-point for the optics, 86 empty bands, spin-polarised): 2.3 min on 16 vCPUs (AMD EPYC).", "Together these used 1.7 vCPU-hours."]}}